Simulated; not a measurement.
{"formula": "CsFeO2", "space_group": "Fd-3m", "property": "surface energy and band edges", "of": {"face": "(3 3 1)", "terminations": ["O, with Cs at 0.25 Å beneath it as cut", "Cs, with Fe at 0.49 Å beneath it as cut"]}, "method": {"name": "r²SCAN+U (U = 2.5 eV on Fe) on a slab", "program": "dft"}, "notes": ["The cut breaks 26.4 Cs–O (3.54 Å) and 3.8 Fe–O (1.85 Å) bonds per nm², for the two new faces together.", "The slab's two sides differ, so its energy and stress are their means, and any pair of numbers is in the order of the terminations.", "With a U, the d or f electrons at a face may have several states, and no other was sought.", "The slab is bare and stoichiometric. A learned potential (PET-OMat) chose its cut and starting positions, from which r²SCAN+U relaxed it, with its middle held.", "The remaining notes are on the crystal's structure and ground state.", "A real form can lie above another if it is made at high pressure or temperature. DFT can also misrank two forms, as r²SCAN puts rutile above anatase, and hcp Co above bcc.", "In our tests on oxides, the gap in r²SCAN with a U missed measured ones by 0.5 eV on average, and was about as often too wide as too narrow.", "r²SCAN+U can choose the wrong magnetic order, or give one to a crystal that really has none."], "values": {"mean_surface_energy_J_per_m2": null, "ionisation_energy_eV": null, "electron_affinity_eV": null}, "structure": {"origin_choice": 2, "cell": {"a": 8.538}, "sites": [["Cs", "8a", 0.125, 0.125, 0.125], ["Fe", "8b", 0.375, 0.375, 0.375], ["O", "16d", 0.5, 0.5, 0.5]], "relaxed_in": "r²SCAN+U (U = 2.5 eV on Fe)", "starting_structure": "a calculated one from the Materials Project", "slab": {"atoms": 72, "thickness_A": 17.6, "surface_cell": {"a": 6.04, "b": 13.5, "gamma": 77.1}}}, "ground_state": {"method": "r²SCAN+U", "program": "dft", "energy_above_hull_meV_per_atom": 23, "magnetic_order": "antiferromagnetic"}, "notes_on_the_results": {"notes": ["The slab, or the cell that it's set against, may not have kept the crystal's state of spins and orbitals, since the slab has under a quarter of that cell's gap. More than 3.5 Å below the face, neighbouring atoms move 0.8 Å against each other as the slab relaxes, so it may no longer be a piece of this crystal. So its figures are unreliable, and none is given as a value.", "The remaining notes are on the crystal's structure and ground state.", "The crystal lies 23 meV per atom above another structure of this formula, one from the Materials Project in space group Pbca."], "on_the_method": {"known_error": "None applies, since it gives no value."}}, "run_times": {"this_property": ["The learned potential PET-OMat, first guess at the structure, which DFT may not use (8 atoms): 9 s on 4 vCPUs (Intel Xeon).", "The learned potential PET-OMat, screening and relaxations of candidate slabs, 4 runs (at most 96 atoms): from 3.3 min (1 face) to 7.5 min (8 faces) on 16 vCPUs (Intel Xeon), summing to 20 min.", "r²SCAN+U single point, 10 runs (spin-polarised): from 41 s (24 atoms, 16 k-points, cell with vacuum) to 33 min (72 atoms, 45 k-points, cell with vacuum) on 16 vCPUs (Intel Xeon), summing to 88 min.", "r²SCAN+U single point, 3 runs (8 atoms, spin-polarised): from 29 s (96 k-points) to 44 s (104 k-points) on 4 vCPUs (Intel Xeon), summing to 1.8 min.", "r²SCAN+U single point, 2 runs (25 k-points, spin-polarised, cell with vacuum): 14 min (96 atoms) and 34 min (144 atoms) on 32 vCPUs (Intel Xeon).", "r²SCAN+U relaxation in a fixed cell, 9 runs (spin-polarised, cell with vacuum): from 57 s (24 atoms, 9 k-points, 5 steps) to 29 min (96 atoms, 9 k-points, 8 steps) on 16 vCPUs (Intel Xeon), summing to 95 min.", "r²SCAN+U relaxation in a fixed cell (144 atoms, 9 k-points, spin-polarised, cell with vacuum, 9 steps): 23 min on 32 vCPUs (Intel Xeon).", "r²SCAN+U single point with band energies, 3 runs (spin-polarised, cell with vacuum): from 3.5 min (48 atoms, 12 k-points, bands at 16 k-points) to 18 min (72 atoms, 45 k-points, bands at 15 k-points) on 16 vCPUs (Intel Xeon), summing to 25 min.", "r²SCAN+U single point with band energies (144 atoms, 25 k-points, bands at 14 k-points, spin-polarised, cell with vacuum): 30 min on 32 vCPUs (Intel Xeon).", "r²SCAN+U single point with band energies, 2 runs (8 atoms, bands at 1 k-point, spin-polarised): 11 s (3×3×3 k-mesh) and 13 s (4×4×4 k-mesh) on 4 vCPUs (Intel Xeon).", "HSE06 single point with band energies (8 atoms, 3×3×3 k-mesh, bands at 3 k-points, spin-polarised): 51 s on 16 vCPUs (Intel Xeon).", "Together these used 115 vCPU-hours.", "These runs were for 4 cuts of its faces together."]}}